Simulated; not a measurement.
{"formula": "Zr3.75Y1.25Si3", "space_group": "P6_3/mcm", "property": "random alloy", "of": {"alloy": "(Zr1-xYx)5Si3", "x": 0.25}, "method": {"name": "r²SCAN on a special quasirandom cell of 64 atoms, at 0 K and without the entropy of mixing", "program": "The DFT code, and icet 4.0 for the arrangement", "known_error": "We have no test on such alloys, and in our tests on eight alloys of two metals, the mixing energy missed the measured or fitted one by 17 meV per atom on average, and by 48 in Cu–Au."}, "notes": ["Neither end member was found to have moments, and the cell was calculated without spin.", "Y is spread evenly over 2 kinds of site, though real atoms may prefer one."], "structure": {"cell": {"a": 8.103, "c": 5.751}, "sites": [[{"Zr": 0.75, "Y": 0.25}, "4d", "1/3", "2/3", 0], [{"Zr": 0.75, "Y": 0.25}, "6g", 0.252, 0, 0.25], ["Si", "6g", 0.6114, 0, 0.25]], "relaxed_in": "r²SCAN", "starting_structure": "one between the relaxed Zr5Si3 and Y5Si3, both begun in the structure of Zr5Si3, which is a measured one from the Crystallography Open Database"}, "values": {"mixing_energy_meV_per_atom": 60.8, "interaction_parameter_eV_per_shared_site": 0.519, "formation_energy_eV_per_atom": -0.786, "density_g_per_cm3": 5.46, "volume_Å3_per_atom": 20.44, "volume_above_vegards_law_percent": -0.7}, "ground_state": {"method": "r²SCAN", "program": "dft", "energy_above_hull_meV_per_atom": 78}, "notes_on_the_results": {"notes": ["Among measured and predicted phases the hull is of Zr3Si2 (P4/mbm), Zr2Si (I4/mcm) and Y5Si3 (P6_3/mcm), and lies 17 meV per atom below the end members in this structure, from which the mixing energy is taken.", "The mixing energy takes the end members on the cell's own k-points, and would be 61.2 meV per atom with them on their usual meshes. In our tests on small cells of metals, the k-points left errors of up to 4 meV per atom in the mixing energy.", "The structure is the supercell's average, in Zr5Si3's symmetry, and the atoms lie up to 0.18 Å from its sites. A learned potential took the relaxation's first steps, and DFT finished it.", "The formation energy is relative to ω-Zr (lower in r²SCAN than its usual form), hcp Y (ferromagnetic in r²SCAN, unlike the real metal; the moments lower that metal by about 40 meV per Y atom) and diamond Si."]}, "run_times": {"this_property": ["r²SCAN single point, 9 runs (16 atoms): from 9 s (175 k-points, light settings) to 72 s (175 k-points, spin-polarised, light settings) on 4 vCPUs, summing to 3.3 min.", "r²SCAN single point, 4 runs: from 18 s (16 atoms, 441 k-points) to 32 s (32 atoms, 100 k-points, spin-polarised, light settings) on 16 vCPUs, summing to 1.7 min.", "r²SCAN relaxation (16 atoms, 175 k-points, 4 steps): 18 s on 4 vCPUs (Intel Xeon 6975P-C).", "r²SCAN single point with band energies (16 atoms, 175 k-points, bands at 96 k-points): 31 s on 4 vCPUs (AMD EPYC).", "The learned potential PET-MAD, first guess at the structure, which DFT may not use (16 atoms): 9 s on 4 vCPUs (AMD EPYC).", "r²SCAN single point, 5 runs (16 atoms): from 16 s (150 k-points, light settings) to 74 s (300 k-points) on 4 vCPUs, summing to 3.4 min.", "r²SCAN single point, 9 runs: from 16 s (16 atoms, 150 k-points, spin-polarised, light settings) to 4.2 min (64 atoms, 75 k-points) on 16 vCPUs, summing to 7.5 min.", "r²SCAN relaxation, 2 runs: 11 s (16 atoms, 150 k-points, 4 steps) and 5.7 min (64 atoms, 40 k-points, 5 steps) on 16 vCPUs (Intel Xeon).", "r²SCAN single point with band energies (16 atoms, 150 k-points, bands at 78 k-points): 20 s on 16 vCPUs (Intel Xeon).", "The learned potential PET-MAD, relaxations of the shaken end members, with the choice of their supercell (64 atoms): 33 s on 4 vCPUs (AMD EPYC).", "icet and the learned potential PET-MAD, search for a special quasirandom structure, and its relaxation to start DFT from (64 atoms): 55 s on 4 vCPUs (AMD EPYC).", "Together these used 4.7 vCPU-hours.", "Its runs, timed or not, include those on its pure end members."]}}